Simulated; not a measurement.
{"series": "A free film of a compound in the phase monoclinic (P2₁/c) with (001) faces, 8 layers of cations thick, at its crystal's own lattice, with 2 × (H2O taken up) on each face of the cell", "what_changes": "the compound", "about": "These values are gathered from the members' own records, and the series may have further members that aren't given here. A pair of members is compared in the methods that have both. The methods disagree on it if two put it in opposite orders, each by more than any stated margin, and it's otherwise too close to tell if one is within that margin. Signs are counted likewise. A percentage is null where the mean size is within the margin. Agreement between methods doesn't show that they're right.", "quantities": [{"quantity": "the mean surface energy of its two faces, against free H2O at 0 K, in J/m²", "methods_and_checks": ["Single points, in VASP unless another code is named, on r²SCAN+rVV10 structures that the learned potential PET-MAD searched, at 0 K with static nuclei. One-shot HSE06 is HSE06's energy and levels on r²SCAN+rVV10's orbitals, without self-consistency. r²SCAN+rVV10's adsorption energies of water, with no vibrations, against 10 heats measured on oxides' powders: 39% off on average (our mark is 25%), and 10 are too large in size; the changes between them are 59% off (mark 50%), and 26 of 33 go the right way. This missed our marks. r²SCAN+rVV10's adsorption energies of water and ammonia, with no vibrations, against 6 from thermal desorption off single faces of TiO2 and MgO: 24% off on average (our mark is 25%), and 5 are too large in size; the changes between them are 40% off (mark 50%), and 6 of 6 go the right way. This met our marks. r²SCAN+rVV10's surface energies with water, against 7 measured on powders: 62% off on average (our mark is 25%), and 0 are too large in size; the changes between them are 92% off (mark 50%), and 13 of 17 go the right way. This missed our marks. A search with twice the effort, from another seed, found a lower form, by over 0.02 J/m², in 3 of 34 films with an ending or moved ions that keep their phase. The largest gain was 0.09 J/m², or 8% of their mean surface energy. The records give the forms so found, but a film with no such start may have missed as much."], "members": [{"member": "HfO2", "r²SCAN+rVV10": -0.036, "r²SCAN": -0.086, "PBEsol": -0.143, "LDA": -0.404, "one-shot HSE06": 0.034, "HSE06": 0.029}, {"member": "ZrO2", "r²SCAN+rVV10": -0.052, "r²SCAN": -0.094, "PBEsol": -0.137, "LDA": -0.388, "one-shot HSE06": 0.025, "HSE06": 0.019}, {"member": "Hf0.5Zr0.5O2", "r²SCAN+rVV10": -0.046, "r²SCAN": -0.091, "PBEsol": -0.141, "LDA": -0.399, "one-shot HSE06": 0.029, "HSE06": 0.023}], "agreement": {"margin": 0.02, "all methods": {"on_each_member's_sign": {"agree": 0, "disagree": 3}, "on_each_pair's_order": {"agree": 0, "disagree": 0, "too_close_to_tell": 3}}, "r²SCAN against r²SCAN+rVV10": {"on_each_member's_sign": {"agree": 3, "disagree": 0}, "on_each_pair's_order": {"agree": 0, "disagree": 0, "too_close_to_tell": 3}, "mean_difference": -0.0457, "mean_absolute_difference_as_percent_of_the_mean_size": 102.2, "mean_absolute_difference_in_changes_between_members_as_percent_of_their_mean_size": null}, "PBEsol against r²SCAN+rVV10": {"on_each_member's_sign": {"agree": 3, "disagree": 0}, "on_each_pair's_order": {"agree": 0, "disagree": 0, "too_close_to_tell": 3}, "mean_difference": -0.0957, "mean_absolute_difference_as_percent_of_the_mean_size": 214.2, "mean_absolute_difference_in_changes_between_members_as_percent_of_their_mean_size": null}, "LDA against r²SCAN+rVV10": {"on_each_member's_sign": {"agree": 3, "disagree": 0}, "on_each_pair's_order": {"agree": 0, "disagree": 0, "too_close_to_tell": 3}, "mean_difference": -0.352, "mean_absolute_difference_as_percent_of_the_mean_size": 788.8, "mean_absolute_difference_in_changes_between_members_as_percent_of_their_mean_size": null}, "one-shot HSE06 against r²SCAN+rVV10": {"on_each_member's_sign": {"agree": 0, "disagree": 3}, "on_each_pair's_order": {"agree": 0, "disagree": 0, "too_close_to_tell": 3}, "mean_difference": 0.074, "mean_absolute_difference_as_percent_of_the_mean_size": 165.7, "mean_absolute_difference_in_changes_between_members_as_percent_of_their_mean_size": null}, "HSE06 against r²SCAN+rVV10": {"on_each_member's_sign": {"agree": 0, "disagree": 2, "too_close_to_tell": 1}, "on_each_pair's_order": {"agree": 0, "disagree": 0, "too_close_to_tell": 3}, "mean_difference": 0.0683, "mean_absolute_difference_as_percent_of_the_mean_size": 153.0, "mean_absolute_difference_in_changes_between_members_as_percent_of_their_mean_size": null}}}, {"quantity": "the film's energy over the compound's usual crystal, against free H2O at 0 K, in meV per cation", "methods_and_checks": ["Single points, in VASP unless another code is named, on r²SCAN+rVV10 structures that the learned potential PET-MAD searched, at 0 K with static nuclei. One-shot HSE06 is HSE06's energy and levels on r²SCAN+rVV10's orbitals, without self-consistency. r²SCAN+rVV10's adsorption energies of water, with no vibrations, against 10 heats measured on oxides' powders: 39% off on average (our mark is 25%), and 10 are too large in size; the changes between them are 59% off (mark 50%), and 26 of 33 go the right way. This missed our marks. r²SCAN+rVV10's adsorption energies of water and ammonia, with no vibrations, against 6 from thermal desorption off single faces of TiO2 and MgO: 24% off on average (our mark is 25%), and 5 are too large in size; the changes between them are 40% off (mark 50%), and 6 of 6 go the right way. This met our marks. r²SCAN+rVV10's surface energies with water, against 7 measured on powders: 62% off on average (our mark is 25%), and 0 are too large in size; the changes between them are 92% off (mark 50%), and 13 of 17 go the right way. This missed our marks. A search with twice the effort, from another seed, found a lower form, by over 0.02 J/m², in 3 of 34 films with an ending or moved ions that keep their phase. The largest gain was 0.09 J/m², or 8% of their mean surface energy. The records give the forms so found, but a film with no such start may have missed as much."], "members": [{"member": "HfO2", "r²SCAN+rVV10": -7.4, "r²SCAN": -17.6, "PBEsol": -29.3, "LDA": -83.2, "one-shot HSE06": 7.1, "HSE06": 6.0}, {"member": "ZrO2", "r²SCAN+rVV10": -10.9, "r²SCAN": -19.7, "PBEsol": -28.7, "LDA": -81.2, "one-shot HSE06": 5.2, "HSE06": 4.1}, {"member": "Hf0.5Zr0.5O2", "r²SCAN+rVV10": -9.0, "r²SCAN": -18.5, "PBEsol": -29.1, "LDA": -82.6, "one-shot HSE06": 6.1, "HSE06": 5.0}], "agreement": {"margin": 3.0, "all methods": {"on_each_member's_sign": {"agree": 0, "disagree": 3}, "on_each_pair's_order": {"agree": 0, "disagree": 0, "too_close_to_tell": 3}}, "r²SCAN against r²SCAN+rVV10": {"on_each_member's_sign": {"agree": 3, "disagree": 0}, "on_each_pair's_order": {"agree": 0, "disagree": 0, "too_close_to_tell": 3}, "mean_difference": -9.5, "mean_absolute_difference_as_percent_of_the_mean_size": 104.4, "mean_absolute_difference_in_changes_between_members_as_percent_of_their_mean_size": null}, "PBEsol against r²SCAN+rVV10": {"on_each_member's_sign": {"agree": 3, "disagree": 0}, "on_each_pair's_order": {"agree": 0, "disagree": 0, "too_close_to_tell": 3}, "mean_difference": -19.9, "mean_absolute_difference_as_percent_of_the_mean_size": 219.0, "mean_absolute_difference_in_changes_between_members_as_percent_of_their_mean_size": null}, "LDA against r²SCAN+rVV10": {"on_each_member's_sign": {"agree": 3, "disagree": 0}, "on_each_pair's_order": {"agree": 0, "disagree": 0, "too_close_to_tell": 3}, "mean_difference": -73.2, "mean_absolute_difference_as_percent_of_the_mean_size": 804.8, "mean_absolute_difference_in_changes_between_members_as_percent_of_their_mean_size": null}, "one-shot HSE06 against r²SCAN+rVV10": {"on_each_member's_sign": {"agree": 0, "disagree": 3}, "on_each_pair's_order": {"agree": 0, "disagree": 0, "too_close_to_tell": 3}, "mean_difference": 15.2, "mean_absolute_difference_as_percent_of_the_mean_size": 167.4, "mean_absolute_difference_in_changes_between_members_as_percent_of_their_mean_size": null}, "HSE06 against r²SCAN+rVV10": {"on_each_member's_sign": {"agree": 0, "disagree": 3}, "on_each_pair's_order": {"agree": 0, "disagree": 0, "too_close_to_tell": 3}, "mean_difference": 14.1, "mean_absolute_difference_as_percent_of_the_mean_size": 155.3, "mean_absolute_difference_in_changes_between_members_as_percent_of_their_mean_size": null}}}, {"quantity": "the film's gap, in eV", "methods_and_checks": ["Single points, in VASP unless another code is named, on r²SCAN+rVV10 structures that the learned potential PET-MAD searched, at 0 K with static nuclei. One-shot HSE06 is HSE06's energy and levels on r²SCAN+rVV10's orbitals, without self-consistency. The crystals' ionisation energies in HSE06, one-shot or self-consistent, against 9 from photoemission on oxides and GaN: 7% off on average (our mark is 10%), and 3 are too large in size; the changes between them are 71% off (mark 50%), and 24 of 27 go the right way. This missed our marks. A search with twice the effort, from another seed, found a lower form, by over 0.02 J/m², in 3 of 34 films with an ending or moved ions that keep their phase. The largest gain was 0.09 J/m², or 8% of their mean surface energy. The records give the forms so found, but a film with no such start may have missed as much. With hydrogen on the faces, the levels depend on which of several nearly tied arrangements is lowest. In 33 of our first 94 watered films with several forms, those within 0.1 eV of each other differed by over 0.5 eV in the vacuum's step, and by up to 1.9 eV, or 30% of an ionisation energy. One-shot gaps are wider than self-consistent ones by 10% in TiO2, 32% in CeO2, and within 5% of them in our other compounds that had both."], "members": [{"member": "HfO2", "r²SCAN+rVV10": 4.61, "one-shot HSE06": 5.82, "HSE06": 5.72}, {"member": "ZrO2", "r²SCAN+rVV10": 4.19, "one-shot HSE06": 5.37, "HSE06": 5.28}, {"member": "Hf0.5Zr0.5O2", "r²SCAN+rVV10": 4.29, "one-shot HSE06": 5.49, "HSE06": 5.4}], "agreement": {"margin": 0.05, "all methods": {"on_each_member's_sign": {"agree": 3, "disagree": 0}, "on_each_pair's_order": {"agree": 3, "disagree": 0}}, "one-shot HSE06 against r²SCAN+rVV10": {"on_each_member's_sign": {"agree": 3, "disagree": 0}, "on_each_pair's_order": {"agree": 3, "disagree": 0}, "mean_difference": 1.2, "mean_absolute_difference_as_percent_of_the_mean_size": 27.4, "mean_absolute_difference_in_changes_between_members_as_percent_of_their_mean_size": 7.1}, "HSE06 against r²SCAN+rVV10": {"on_each_member's_sign": {"agree": 3, "disagree": 0}, "on_each_pair's_order": {"agree": 3, "disagree": 0}, "mean_difference": 1.1, "mean_absolute_difference_as_percent_of_the_mean_size": 25.3, "mean_absolute_difference_in_changes_between_members_as_percent_of_their_mean_size": 4.8}}}, {"quantity": "the crystal's ionisation energy through the film's faces, as their mean, in eV", "methods_and_checks": ["Single points, in VASP unless another code is named, on r²SCAN+rVV10 structures that the learned potential PET-MAD searched, at 0 K with static nuclei. One-shot HSE06 is HSE06's energy and levels on r²SCAN+rVV10's orbitals, without self-consistency. The crystals' ionisation energies in HSE06, one-shot or self-consistent, against 9 from photoemission on oxides and GaN: 7% off on average (our mark is 10%), and 3 are too large in size; the changes between them are 71% off (mark 50%), and 24 of 27 go the right way. This missed our marks. A search with twice the effort, from another seed, found a lower form, by over 0.02 J/m², in 3 of 34 films with an ending or moved ions that keep their phase. The largest gain was 0.09 J/m², or 8% of their mean surface energy. The records give the forms so found, but a film with no such start may have missed as much. With hydrogen on the faces, the levels depend on which of several nearly tied arrangements is lowest. In 33 of our first 94 watered films with several forms, those within 0.1 eV of each other differed by over 0.5 eV in the vacuum's step, and by up to 1.9 eV, or 30% of an ionisation energy. One-shot gaps are wider than self-consistent ones by 10% in TiO2, 32% in CeO2, and within 5% of them in our other compounds that had both."], "members": [{"member": "HfO2", "r²SCAN+rVV10": 6.29, "one-shot HSE06": 7.03, "HSE06": 7.0}, {"member": "ZrO2", "r²SCAN+rVV10": 6.4, "one-shot HSE06": 7.13, "HSE06": 7.1}, {"member": "Hf0.5Zr0.5O2", "r²SCAN+rVV10": 6.33, "one-shot HSE06": 7.06, "HSE06": 7.03}], "agreement": {"margin": 0.05, "all methods": {"on_each_member's_sign": {"agree": 3, "disagree": 0}, "on_each_pair's_order": {"agree": 2, "disagree": 0, "too_close_to_tell": 1}}, "one-shot HSE06 against r²SCAN+rVV10": {"on_each_member's_sign": {"agree": 3, "disagree": 0}, "on_each_pair's_order": {"agree": 2, "disagree": 0, "too_close_to_tell": 1}, "mean_difference": 0.733, "mean_absolute_difference_as_percent_of_the_mean_size": 11.6, "mean_absolute_difference_in_changes_between_members_as_percent_of_their_mean_size": 9.1}, "HSE06 against r²SCAN+rVV10": {"on_each_member's_sign": {"agree": 3, "disagree": 0}, "on_each_pair's_order": {"agree": 2, "disagree": 0, "too_close_to_tell": 1}, "mean_difference": 0.703, "mean_absolute_difference_as_percent_of_the_mean_size": 11.1, "mean_absolute_difference_in_changes_between_members_as_percent_of_their_mean_size": 9.1}}}, {"quantity": "the energy of the change from the bare film, against free H2O at 0 K, in eV for each (H2O taken up)", "methods_and_checks": ["Single points, in VASP unless another code is named, on r²SCAN+rVV10 structures that the learned potential PET-MAD searched, at 0 K with static nuclei. One-shot HSE06 is HSE06's energy and levels on r²SCAN+rVV10's orbitals, without self-consistency. r²SCAN+rVV10's adsorption energies of water, with no vibrations, against 10 heats measured on oxides' powders: 39% off on average (our mark is 25%), and 10 are too large in size; the changes between them are 59% off (mark 50%), and 26 of 33 go the right way. This missed our marks. r²SCAN+rVV10's adsorption energies of water and ammonia, with no vibrations, against 6 from thermal desorption off single faces of TiO2 and MgO: 24% off on average (our mark is 25%), and 5 are too large in size; the changes between them are 40% off (mark 50%), and 6 of 6 go the right way. This met our marks. r²SCAN+rVV10's surface energies with water, against 7 measured on powders: 62% off on average (our mark is 25%), and 0 are too large in size; the changes between them are 92% off (mark 50%), and 13 of 17 go the right way. This missed our marks. A search with twice the effort, from another seed, found a lower form, by over 0.02 J/m², in 3 of 34 films with an ending or moved ions that keep their phase. The largest gain was 0.09 J/m², or 8% of their mean surface energy. The records give the forms so found, but a film with no such start may have missed as much."], "members": [{"member": "HfO2", "r²SCAN+rVV10": -1.707, "r²SCAN": -1.529, "PBEsol": -1.517, "LDA": -1.966, "one-shot HSE06": -1.305, "HSE06": -1.306}, {"member": "ZrO2", "r²SCAN+rVV10": -1.579, "r²SCAN": -1.405, "PBEsol": -1.415, "LDA": -1.872, "one-shot HSE06": -1.219, "HSE06": -1.223}, {"member": "Hf0.5Zr0.5O2", "r²SCAN+rVV10": -1.641, "r²SCAN": -1.466, "PBEsol": -1.464, "LDA": -1.916, "one-shot HSE06": -1.26, "HSE06": -1.262}], "agreement": {"margin": 0.03, "all methods": {"on_each_member's_sign": {"agree": 3, "disagree": 0}, "on_each_pair's_order": {"agree": 3, "disagree": 0}}, "r²SCAN against r²SCAN+rVV10": {"on_each_member's_sign": {"agree": 3, "disagree": 0}, "on_each_pair's_order": {"agree": 3, "disagree": 0}, "mean_difference": 0.176, "mean_absolute_difference_as_percent_of_the_mean_size": 10.7, "mean_absolute_difference_in_changes_between_members_as_percent_of_their_mean_size": 3.1}, "PBEsol against r²SCAN+rVV10": {"on_each_member's_sign": {"agree": 3, "disagree": 0}, "on_each_pair's_order": {"agree": 3, "disagree": 0}, "mean_difference": 0.177, "mean_absolute_difference_as_percent_of_the_mean_size": 10.8, "mean_absolute_difference_in_changes_between_members_as_percent_of_their_mean_size": 20.3}, "LDA against r²SCAN+rVV10": {"on_each_member's_sign": {"agree": 3, "disagree": 0}, "on_each_pair's_order": {"agree": 3, "disagree": 0}, "mean_difference": -0.276, "mean_absolute_difference_as_percent_of_the_mean_size": 16.8, "mean_absolute_difference_in_changes_between_members_as_percent_of_their_mean_size": 26.6}, "one-shot HSE06 against r²SCAN+rVV10": {"on_each_member's_sign": {"agree": 3, "disagree": 0}, "on_each_pair's_order": {"agree": 3, "disagree": 0}, "mean_difference": 0.381, "mean_absolute_difference_as_percent_of_the_mean_size": 23.2, "mean_absolute_difference_in_changes_between_members_as_percent_of_their_mean_size": 32.8}, "HSE06 against r²SCAN+rVV10": {"on_each_member's_sign": {"agree": 3, "disagree": 0}, "on_each_pair's_order": {"agree": 3, "disagree": 0}, "mean_difference": 0.379, "mean_absolute_difference_as_percent_of_the_mean_size": 23.1, "mean_absolute_difference_in_changes_between_members_as_percent_of_their_mean_size": 35.2}}}, {"quantity": "the mean surface stress, in N/m", "methods_and_checks": ["Single points, in VASP unless another code is named, on r²SCAN+rVV10 structures that the learned potential PET-MAD searched, at 0 K with static nuclei. One-shot HSE06 is HSE06's energy and levels on r²SCAN+rVV10's orbitals, without self-consistency. It hasn't been checked against measurements. A search with twice the effort, from another seed, found a lower form, by over 0.02 J/m², in 3 of 34 films with an ending or moved ions that keep their phase. The largest gain was 0.09 J/m², or 8% of their mean surface energy. The records give the forms so found, but a film with no such start may have missed as much."], "members": [{"member": "HfO2", "r²SCAN+rVV10": 0.83}, {"member": "ZrO2", "r²SCAN+rVV10": 0.64}, {"member": "Hf0.5Zr0.5O2", "r²SCAN+rVV10": 0.67}]}]}